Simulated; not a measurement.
{"formula": "Hf2TiNi3PdAs4", "space_group": "Pm", "property": "orbital make-up of the electronic states", "method": {"name": "r²SCAN, with Löwdin's projections of the states", "program": "our DFT code", "known_error": "In our tests on 61 crystals, our DFT code and VASP agreed within 0.05 eV on a centre and 1 point on a share nine times in ten, but another choice of orbitals often changes a share by 10 to 60% of itself, and typically moves a centre by 0.1 eV, or by 0.3 for an early metal's d and 0.7 for a metal's p."}, "notes": ["Our DFT code projects the states on free atoms' orbitals, made orthogonal by Löwdin's method, and our own script averages over energy, so counts and shares are approximate.", "A shell's centre is the mean energy of the middle 80% of its filled states, over all its element's atoms, and its marks are the means around their 10% and 90% points. Its count includes its share of the bonds, so a formally empty shell has one too.", "Energies are from the Fermi level, and states are counted down to −12 eV, or −17 for Hf 5d, Ti 3d, As 4s and As 4p. A shell may have gaps between its marks, so its centre is a mean and needn't be a level. Weight in a distant band can pull a mark far out, and the centre too.", "Densities of states are of both spins, and are converged to about 5%, except beside narrow peaks and in dips. Those at the Fermi level are averaged over about 0.1 eV, so beside a steep edge they take in its tail.", "The rest of the states lies in shells that aren't named, such as most elements' outer s, or in no orbital, as between the atoms. Most metals' empty p shells aren't projected on, so their neighbours' counts and shares take in part of that weight.", "These states are calculated without spin–orbit coupling, which would split Hf 5d."], "structure": {"cell": {"a": 6.382, "b": 3.77, "c": 7.282, "beta": 90.38}, "sites": [["Hf", "1a", 0, 0, 0], ["Hf", "1b", 0.0702, 0.5, 0.3841], ["Ti", "1a", 0.5133, 0, 0.8791], ["Ni", "1a", 0.9097, 0, 0.6325], ["Ni", "1b", 0.1541, 0.5, 0.7496], ["Ni", "1b", 0.6964, 0.5, 0.1276], ["Pd", "1a", 0.3932, 0, 0.2657], ["As", "1a", 0.297, 0, 0.5939], ["As", "1a", 0.7785, 0, 0.3221], ["As", "1b", 0.3027, 0.5, 0.0504], ["As", "1b", 0.7746, 0.5, 0.7944]], "relaxed_in": "r²SCAN", "starting_structure": "a calculated one from the Open Quantum Materials Database"}, "values": {"filled_shells": {"Hf 5d": {"electrons_per_atom": 3.1, "centre_eV": -3.38, "lower_mark_eV": null, "upper_mark_eV": -0.8}, "Ti 3d": {"electrons_per_atom": 3.0, "centre_eV": -2.37, "lower_mark_eV": -6.4, "upper_mark_eV": -0.6}, "Ni 3d": {"electrons_per_atom": 8.9, "centre_eV": -2.31, "lower_mark_eV": -4.1, "upper_mark_eV": -1.0}, "Pd 4d": {"electrons_per_atom": 9.2, "centre_eV": -3.95, "lower_mark_eV": -5.8, "upper_mark_eV": -1.9}, "As 4s": {"electrons_per_atom": 1.5, "centre_eV": -12.31, "lower_mark_eV": -13.2, "upper_mark_eV": -8.1}, "As 4p": {"electrons_per_atom": 3.8, "centre_eV": -4.48, "lower_mark_eV": -6.7, "upper_mark_eV": -1.5}}, "states_at_the_fermi_level_per_eV_per_atom": 0.11, "mean_states_per_eV_per_atom_in_ranges_from_the_fermi_level": {"−1.5 to 0 eV": 0.61, "−0.3 to 0 eV": 0.14, "0 to 0.3 eV": 0.45, "0 to 1.5 eV": 0.58}, "shares_at_the_fermi_level_percent": {"Ni 3d": 31, "Ti 3d": 22, "Hf 5d": 21, "As 4p": 17, "Pd 4d": 4, "As 4s": 1, "the rest": 4}, "states_at_the_fermi_level_per_eV_per_atom_of_its_element": {"Hf 5d": 0.13, "Ti 3d": 0.27, "Ni 3d": 0.13, "Pd 4d": 0.048, "As 4s": 0.004, "As 4p": 0.054}}, "ground_state": {"method": "r²SCAN", "program": "our DFT code", "energy_above_hull_meV_per_atom": 9, "magnetic_order": "none"}, "notes_on_the_results": {"notes": ["Part of Hf 5d lies far down, among the s bands, which pull its lower mark down to −8.8 eV, so that isn't given as a value.", "Within 1.5 eV of the Fermi level the density of states, per eV and atom and averaged over about 0.1 eV, is highest (1.02) at −0.80 eV. Within 1.5 eV of the Fermi level it is lowest (0.10) at −0.05 eV."]}, "run_times": {"this_property": ["Our DFT code, r²SCAN single point with density of states (11 atoms, 300 k-points, 1,683-point k-mesh for the density of states): 2.0 min on 16 vCPUs (AMD EPYC)."]}}